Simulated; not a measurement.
{"formula": "C28H32N6", "space_group": "P-1", "property": "refractive index and optical absorption", "method": {"name": "r²SCAN+rVV10 by independent particles, moved to HSE06's gap, without excitons, local fields, phonons or spin–orbit coupling", "program": "dft", "known_error": "In our tests on three crystals of molecules or rare-gas atoms the refractive index was 6 to 9% too high, partly because their relaxed cells are denser than the measured ones."}, "notes": ["Local fields, which are strong in a molecule or a molecular ion, would lower the index most along its bonds, and can halve the birefringence.", "The onsets rest on HSE06's gap, which is too narrow in such crystals, and leave out excitons, which lower a real edge and so take back much of that error, or reverse it. In our two tests, that gap lay 0.3 and 0.4 eV above the measured edge of absorption.", "Coordinates of k are in the reciprocal axes of the conventional cell.", "The remaining notes are on the crystal's structure and ground state.", "In a crystal of molecules, the gap in r²SCAN+rVV10 was typically 35 to 45% narrower than by G₀W₀ in our tests."], "structure": {"cell": {"a": 6.132, "b": 9.138, "c": 11.513, "alpha": 101.73, "beta": 94.87, "gamma": 108.15}, "sites": [["C", "2i", 0.0029, 0.447, 0.1356], ["C", "2i", 0.0267, 0.9008, 0.7384], ["C", "2i", 0.0455, 0.1043, 0.6472], ["C", "2i", 0.0592, 0.333, 0.057], ["C", "2i", 0.1245, 0.5059, 0.4928], ["C", "2i", 0.1184, 0.7869, 0.0248], ["C", "2i", 0.1919, 0.2409, 0.6029], ["C", "2i", 0.1942, 0.9287, 0.3608], ["C", "2i", 0.2119, 0.1396, 0.2649], ["C", "2i", 0.2288, 0.5607, 0.8714], ["C", "2i", 0.2722, 0.5198, 0.61], ["C", "2i", 0.2949, 0.4338, 0.7921], ["C", "2i", 0.3251, 0.0525, 0.3167], ["C", "2i", 0.3441, 0.7859, 0.0252], ["H", "2i", 0.0822, 0.8791, 0.0873], ["H", "2i", 0.1209, 0.8357, 0.7786], ["H", "2i", 0.1239, 0.4042, 0.4231], ["H", "2i", 0.134, 0.5434, 0.2011], ["H", "2i", 0.1279, 0.2238, 0.5078], ["H", "2i", 0.2064, 0.6105, 0.4594], ["H", "2i", 0.2383, 0.3366, 0.0577], ["H", "2i", 0.2464, 0.3278, 0.8279], ["H", "2i", 0.2752, 0.8567, 0.4006], ["H", "2i", 0.283, 0.63, 0.673], ["H", "2i", 0.3052, 0.2348, 0.2263], ["H", "2i", 0.3722, 0.2402, 0.61], ["H", "2i", 0.4522, 0.5306, 0.5957], ["H", "2i", 0.4857, 0.4733, 0.798], ["H", "2i", 0.4875, 0.8767, 0.0885], ["H", "2i", 0.5108, 0.0767, 0.321], ["N", "2i", 0.1545, 0.0195, 0.6955], ["N", "2i", 0.1775, 0.3911, 0.6685], ["N", "2i", 0.3998, 0.6755, 0.95]], "relaxed_in": "r²SCAN+rVV10", "starting_structure": "a measured one from the Crystallography Open Database"}, "values": {"refractive_index_at_long_wavelengths": 1.71, "electronic_permittivity": 2.92, "refractive_index_at_589_nm": 1.74, "refractive_index_at_589_nm_by_polarisation": {"at 3° from c": 1.66, "nearly perpendicular to the ac plane": 1.76, "at 7° from a": 1.81}, "birefringence_at_long_wavelengths": 0.139, "birefringence_at_589_nm": 0.153, "abbe_number": 31, "onset_of_direct_absorption_at_1_per_μm_eV": 4.52, "onset_above_band_gap_eV": 0.02, "onset_of_direct_absorption_at_10_per_μm_eV": 5.51, "direct_absorption_at_589_nm_per_μm": 0, "efficiency_of_an_ideal_solar_cell_0.5_μm_thick_by_direct_absorption_percent": 0.0}, "ground_state": {"method": "r²SCAN+rVV10", "program": "dft", "energy_above_hull_meV_per_atom": 179, "magnetic_order": "none"}, "notes_on_the_results": {"notes": ["Every transition is moved up by 1.07 eV, which makes the least direct gap 4.51 eV, as in HSE06. The band gap in HSE06 is 4.49 eV, and without phonons nothing is absorbed between the two.", "The transition across r²SCAN+rVV10's least direct gap, at a point near k = (0.01, 0.16, −0.41), is weak: its Kane energy 2|p|²/m is 0.07 eV, as a mean over polarisations. The first transition at that point whose mean Kane energy is 1 eV or more lies 1.15 eV higher.", "Some polarisation reaches 1 per μm at 4.51 eV, and at 4.95 eV all of them do, a spread of 0.44 eV. The first polarisation lies at 35° from b and the last at 39° from a, 82° apart.", "Up to 12 eV, the mean ε₂, smoothed by 0.1 eV, has peaks of 0.32 at 4.7 eV, 3.9 at 6.1 eV and 4.5 at 6.8 eV."]}, "run_times": {"this_property": ["HSE06 single point with band energies (66 atoms, 12 k-points, bands at 9 k-points): 39 s on 16 vCPUs (Intel Xeon).", "r²SCAN+rVV10 single point with independent-particle optics (66 atoms, 36 k-points, 18-point k-mesh for the optics, 237 bands, k·p interpolation between the k-points): 41 s on 16 vCPUs (AMD EPYC).", "r²SCAN+rVV10 single point with independent-particle optics (66 atoms, 36 k-points, 1 k-point for the optics, 90 empty bands): 26 s on 16 vCPUs (AMD EPYC).", "Together these used 28 vCPU-minutes."]}}